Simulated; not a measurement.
{"material": "amorphous SiO₂/largely crystalline HfO₂ with an oxide layer of 75% Y and 25% Tl", "family": "dipole layers between amorphous silica and largely crystalline hafnia", "design": {"dopant": "Tl", "codopant": "Y", "share": 75}, "added_cations_1e14_per_cm2": {"Tl": 1.81, "Y": 5.44}, "method": "Learned potentials made this structure. NEP89 quenched the two films, and PET-MAD relaxed them, and then, with every mass set to 25 u, melted the middle of the stack at 5000 K, held it at 3200 K for 4.5 ps, cooled it to 1400 K in 9 ps and then to 100 K, and relaxed it. r²SCAN at 500 eV (PAW, Γ point, dipole correction) then relaxed it for up to 12 steps, towards 0.12 eV/Å. Atoms tagged 0 stayed where the potentials put them, and those tagged 2 moved as one body. The undoped stacks' and crystalline oxides' values were calculated beforehand in the DFT code, with the same PAW files. A threshold shift is the vacuum step of a blank, which is the same stack with a layer of HfO₂, less this stack's.", "check_against_measurements": "This method missed its check: for six elements, differences between mean shifts were 0.32 V off, where 0.25 was allowed and predicting no change gives 0.44. That supports a large change's direction, and not its size. The other quantities are unchecked. No measured shift was compared for Tl. Measured with Y alone, in other stacks: −0.14 V for 0.1 nm of its oxide, and −0.22 V for 0.7 nm (Zheng et al., IEEE Transactions on Electron Devices, 2022).", "limits": "There is no silicon channel, gate metal or fixed charge, and the layer was put at the interface by hand. The potentials have no explicit long-range electrostatics. PET-MAD's energies favour large dipoles more than r²SCAN's do, so it probably exaggerates differences between layers. The slab's free faces can set its gap. The melt's height is fixed by an assumed volume for each oxide, which the added thickness mostly repeats.", "note": "This is one small glass. Its step scatters from glass to glass by 0.6 to 1.2 V, depending on the layer, so only the mean of many is a prediction. A state's shares are as the DFT code divides it among the atoms, and another division would give other shares.", "zero_of_the_shifts": "The blank only adds HfO₂ to HfO₂, which should shift nothing, yet its vacuum step lies 0.26 ± 0.05 V from that of the stack with no layer, for an unknown cause. So the zero of these shifts is unsure by about that much, and those from the blank were mostly more negative than the measured ones.", "threshold_shift_of_all_cells_V": {"mean": -0.614, "standard_error": 0.071, "cells": 126, "mean_from_the_stack_with_no_layer": -0.345}, "r2SCAN": {"vacuum_step_hafnia_less_silica_eV": -1.246, "slab_gap_eV": 3.991, "highest_filled_state_shares": {"O": 0.67, "Si": 0.01, "Hf": 0.03, "Y": 0.01, "Tl": 0.29}, "lowest_empty_state_shares": {"O": 0.36, "Si": 0.01, "Hf": 0.03, "Y": 0.06, "Tl": 0.53}, "threshold_shift_V": -0.578, "largest_force_left_eV_per_angstrom": 0.147, "dopants": {"Tl": {"effective_coordination_number": 1.75, "oxygen_bond_angstrom": 2.441, "share_of_its_oxygens_on_Si": 0.33, "share_of_its_oxygens_on_Hf": 0.67}, "Y": {"effective_coordination_number": 5.24, "oxygen_bond_angstrom": 2.242, "share_of_its_oxygens_on_Si": 0.41, "share_of_its_oxygens_on_Hf": 0.74}}, "Si_O_Si_bridges": 40, "oxygens_on_one_Si": 16, "O_O_bonds": 0}, "structure_from_the_learned_potentials": {"cell_angstrom": [10.5, 10.5, 29.0], "elements": "O Si O O O O O O Si Si O O O Si O O O Si O O Si O O O Si Si O Si Si Si Si O O O O O O Si Si O Si O Si O O O O O Si Si O O O Si O O O Si O O Si O Si O O Si Si O O O O O Hf O O O Hf O O O O O O O O O Hf O Hf O O O O O O O Hf O O O O O Hf O Hf O O O Hf O Hf Hf Hf O O O Hf O Hf Hf O O O Hf Hf O Hf O Hf O O Hf O O O Hf O Hf Hf Hf O Hf O O Y O O Tl O O O O O Y Y O O O Y Tl Y Y", "tags": "110000110001111101010001101100011000100010010101110001001001010101101000212111222211222212122122111221111212222212121111211221222122111112122111111111111111111111", "positions_angstrom": [[10.283, 4.136, 12.091], [0.75, 1.21, 9.173], [7.84, 9.416, 5.58], [8.157, 5.403, 7.37], [1.144, 0.239, 5.827], [3.814, 4.537, 5.568], [8.343, 5.38, 13.594], [6.724, 0.973, 9.741], [5.002, 1.686, 6.102], [2.759, 5.348, 6.53], [5.724, 2.92, 5.357], [3.443, 1.915, 11.153], [4.27, 0.074, 9.353], [3.221, 0.482, 10.543], [8.67, 2.354, 10.957], [7.001, 3.84, 15.484], [7.448, 3.324, 8.878], [9.853, 3.423, 10.728], [1.737, 1.59, 7.949], [3.392, 9.744, 11.666], [8.158, 5.497, 5.742], [0.932, 2.723, 5.629], [3.029, 6.828, 5.949], [9.408, 4.711, 9.799], [0.399, 7.983, 11.308], [9.995, 9.21, 8.633], [0.824, 9.181, 12.392], [1.887, 0.429, 15.493], [6.322, 9.556, 6.146], [4.019, 7.942, 6.564], [8.679, 4.283, 8.42], [4.915, 5.727, 10.023], [9.899, 8.573, 10.144], [1.177, 5.092, 6.429], [6.14, 9.698, 7.764], [0.122, 8.522, 5.584], [2.538, 0.17, 14.0], [4.744, 5.787, 8.426], [5.435, 4.437, 5.811], [9.903, 0.354, 8.682], [7.499, 5.345, 14.998], [5.652, 0.36, 5.486], [0.051, 3.935, 6.207], [6.079, 6.069, 14.924], [9.838, 3.474, 7.602], [6.211, 3.139, 11.262], [8.956, 8.503, 7.62], [1.676, 0.242, 10.088], [2.35, 9.463, 12.937], [7.207, 2.458, 10.252], [4.578, 7.365, 8.001], [5.369, 8.294, 5.732], [9.338, 4.465, 5.253], [9.862, 5.391, 13.006], [8.583, 6.984, 5.342], [2.973, 9.179, 6.474], [0.326, 0.096, 15.222], [1.333, 9.26, 6.431], [5.412, 1.902, 7.648], [0.519, 2.565, 10.027], [9.041, 8.372, 5.998], [0.322, 5.113, 14.295], [1.845, 1.586, 6.329], [10.169, 6.832, 12.285], [5.596, 4.886, 7.373], [5.009, 7.667, 19.748], [5.648, 0.548, 8.62], [3.397, 1.702, 5.92], [1.716, 7.398, 10.637], [3.217, 5.222, 8.113], [0.969, 8.95, 7.987], [6.674, 5.241, 5.112], [6.495, 7.77, 23.461], [4.517, 6.174, 20.295], [10.451, 6.032, 23.835], [9.375, 9.465, 20.238], [0.045, 0.712, 19.723], [9.43, 2.477, 20.195], [2.393, 9.528, 23.882], [5.198, 9.519, 23.831], [2.712, 4.273, 22.058], [10.492, 4.284, 21.871], [3.762, 0.736, 18.375], [9.455, 2.809, 16.064], [2.394, 6.022, 23.876], [7.967, 0.774, 22.07], [6.493, 0.771, 23.458], [7.639, 9.524, 23.888], [0.217, 4.023, 19.616], [10.498, 0.775, 21.874], [6.468, 4.952, 18.359], [10.443, 2.535, 23.825], [2.717, 0.773, 22.067], [1.269, 4.188, 17.55], [5.248, 7.765, 21.873], [7.97, 7.778, 22.077], [4.96, 4.365, 15.562], [2.301, 9.7, 16.516], [4.33, 9.22, 20.123], [5.241, 4.27, 21.865], [2.387, 2.527, 23.877], [1.5, 9.757, 19.903], [5.279, 0.939, 19.8], [3.459, 5.614, 16.073], [2.934, 2.613, 17.884], [0.0, 7.789, 21.882], [3.951, 2.59, 20.251], [7.964, 4.279, 22.065], [3.832, 6.022, 22.348], [7.634, 2.524, 23.876], [9.082, 6.028, 22.361], [1.244, 4.276, 23.454], [10.26, 4.595, 16.276], [5.247, 0.766, 21.87], [3.472, 4.507, 18.599], [5.196, 6.015, 23.827], [2.363, 6.091, 17.824], [8.622, 9.232, 15.902], [0.103, 7.781, 19.799], [8.013, 6.2, 18.548], [5.192, 2.523, 23.824], [9.102, 6.186, 20.232], [1.424, 7.958, 18.238], [1.25, 7.778, 23.465], [1.244, 0.777, 23.459], [7.439, 0.954, 16.961], [3.833, 9.523, 22.353], [7.639, 6.021, 23.886], [9.077, 2.528, 22.351], [9.26, 4.479, 18.233], [10.449, 9.536, 23.845], [3.828, 2.524, 22.347], [6.369, 2.593, 19.453], [3.952, 7.603, 18.361], [10.003, 0.098, 17.913], [8.903, 0.8, 15.559], [1.15, 5.89, 19.611], [6.49, 4.272, 23.453], [2.889, 9.388, 18.51], [9.086, 9.528, 22.365], [2.718, 7.776, 22.07], [5.107, 4.226, 19.727], [1.338, 2.314, 19.282], [9.316, 7.729, 18.15], [4.293, 3.768, 11.752], [2.227, 1.847, 16.154], [8.512, 5.835, 16.219], [7.624, 8.887, 13.558], [7.895, 0.746, 13.964], [6.545, 7.61, 19.127], [2.926, 8.058, 13.476], [4.785, 2.958, 16.984], [3.264, 5.602, 12.405], [0.133, 8.629, 16.476], [3.685, 7.25, 11.213], [0.992, 6.501, 16.261], [6.784, 10.355, 19.629], [4.344, 3.56, 13.95], [2.356, 6.129, 14.285], [5.472, 1.129, 14.441], [7.976, 9.6, 18.171], [7.462, 2.993, 17.564]]}, "structure_after_r2SCAN": {"cell_angstrom": [10.5, 10.5, 29.0], "elements": "O Si O O O O O O Si Si O O O Si O O O Si O O Si O O O Si Si O Si Si Si Si O O O O O O Si Si O Si O Si O O O O O Si Si O O O Si O O O Si O O Si O Si O O Si Si O O O O O Hf O O O Hf O O O O O O O O O Hf O Hf O O O O O O O Hf O O O O O Hf O Hf O O O Hf O Hf Hf Hf O O O Hf O Hf Hf O O O Hf Hf O Hf O Hf O O Hf O O O Hf O Hf Hf Hf O Hf O O Y O O Tl O O O O O Y Y O O O Y Tl Y Y", "tags": "110000110001111101010001101100011000100010010101110001001001010101101000212111222211222212122122111221111212222212121111211221222122111112122111111111111111111111", "positions_angstrom": [[10.418, 4.114, 12.042], [0.751, 1.199, 9.166], [7.84, 9.416, 5.58], [8.157, 5.403, 7.37], [1.144, 0.239, 5.827], [3.814, 4.537, 5.568], [8.644, 5.516, 13.488], [6.715, 0.98, 9.748], [5.002, 1.686, 6.102], [2.759, 5.348, 6.53], [5.724, 2.92, 5.357], [3.481, 1.943, 11.094], [4.246, 0.111, 9.258], [3.248, 0.507, 10.484], [8.665, 2.388, 10.972], [7.322, 3.974, 15.3], [7.448, 3.324, 8.878], [9.872, 3.427, 10.715], [1.737, 1.59, 7.949], [3.539, 9.748, 11.536], [8.158, 5.497, 5.742], [0.932, 2.723, 5.629], [3.029, 6.828, 5.949], [9.396, 4.715, 9.801], [0.572, 8.068, 11.224], [9.995, 9.21, 8.633], [1.052, 9.178, 12.394], [2.328, 0.539, 15.365], [6.322, 9.556, 6.146], [4.019, 7.942, 6.564], [8.679, 4.283, 8.42], [4.999, 5.697, 9.997], [9.934, 8.636, 10.171], [1.177, 5.092, 6.429], [6.14, 9.698, 7.764], [0.122, 8.522, 5.584], [2.956, 0.147, 13.891], [4.744, 5.787, 8.426], [5.435, 4.437, 5.811], [9.903, 0.354, 8.682], [7.849, 5.491, 14.906], [5.652, 0.36, 5.486], [0.051, 3.935, 6.207], [6.46, 6.272, 14.91], [9.838, 3.474, 7.602], [6.212, 3.116, 11.292], [8.956, 8.503, 7.62], [1.688, 0.256, 10.092], [2.616, 9.434, 12.874], [7.212, 2.465, 10.248], [4.578, 7.365, 8.001], [5.369, 8.294, 5.732], [9.338, 4.465, 5.253], [10.157, 5.442, 12.905], [8.583, 6.984, 5.342], [2.973, 9.179, 6.474], [0.763, 0.249, 15.083], [1.333, 9.26, 6.431], [5.412, 1.902, 7.648], [0.504, 2.56, 9.988], [9.041, 8.372, 5.998], [0.649, 5.163, 14.16], [1.845, 1.586, 6.329], [10.439, 6.846, 12.142], [5.596, 4.886, 7.373], [5.438, 7.816, 19.602], [5.654, 0.556, 8.604], [3.397, 1.702, 5.92], [1.824, 7.605, 10.374], [3.217, 5.222, 8.113], [0.969, 8.95, 7.987], [6.674, 5.241, 5.112], [6.927, 7.915, 23.281], [4.965, 6.314, 20.13], [10.883, 6.176, 23.655], [9.781, 9.605, 20.054], [0.447, 0.846, 19.55], [9.844, 2.614, 20.02], [2.825, 9.673, 23.702], [5.63, 9.664, 23.651], [3.143, 4.417, 21.878], [10.924, 4.428, 21.691], [4.181, 0.86, 18.214], [9.837, 2.942, 15.911], [2.826, 6.167, 23.696], [8.399, 0.918, 21.89], [6.925, 0.916, 23.278], [8.071, 9.669, 23.708], [0.631, 4.148, 19.459], [10.93, 0.919, 21.694], [6.865, 5.104, 18.166], [10.875, 2.68, 23.645], [3.149, 0.918, 21.887], [1.672, 4.289, 17.403], [5.68, 7.909, 21.693], [8.402, 7.922, 21.897], [5.305, 4.612, 15.513], [2.704, 9.818, 16.396], [4.764, 9.373, 19.969], [5.673, 4.414, 21.685], [2.819, 2.672, 23.697], [1.91, 9.905, 19.738], [5.708, 1.079, 19.627], [3.894, 5.89, 16.037], [3.341, 2.736, 17.774], [0.432, 7.934, 21.702], [4.364, 2.723, 20.058], [8.396, 4.424, 21.885], [4.264, 6.166, 22.168], [8.066, 2.669, 23.696], [9.514, 6.172, 22.181], [1.676, 4.421, 23.274], [10.642, 4.722, 16.17], [5.679, 0.911, 21.69], [3.82, 4.654, 18.504], [5.628, 6.16, 23.647], [2.751, 6.236, 17.702], [9.07, 9.36, 15.705], [0.493, 7.924, 19.619], [8.416, 6.347, 18.371], [5.624, 2.667, 23.644], [9.488, 6.343, 20.059], [1.826, 8.096, 18.073], [1.681, 7.922, 23.285], [1.676, 0.921, 23.279], [7.86, 1.083, 16.762], [4.265, 9.668, 22.173], [8.071, 6.165, 23.706], [9.509, 2.673, 22.171], [9.659, 4.608, 18.093], [10.881, 9.68, 23.666], [4.26, 2.668, 22.167], [6.787, 2.741, 19.297], [4.35, 7.746, 18.243], [10.4, 0.257, 17.731], [9.355, 0.946, 15.41], [1.522, 6.032, 19.466], [6.921, 4.416, 23.273], [3.303, 9.525, 18.364], [9.518, 9.672, 22.185], [3.15, 7.92, 21.89], [5.512, 4.371, 19.534], [1.75, 2.432, 19.146], [9.73, 7.86, 17.955], [4.242, 3.858, 11.638], [2.692, 1.964, 15.996], [8.885, 5.948, 16.104], [8.093, 8.986, 13.463], [8.41, 0.898, 13.755], [6.963, 7.764, 18.959], [3.207, 7.997, 13.309], [5.182, 3.18, 16.916], [3.045, 5.616, 12.009], [0.569, 8.723, 16.289], [3.738, 7.304, 11.018], [1.362, 6.566, 16.116], [7.216, 10.515, 19.42], [4.33, 4.215, 13.883], [2.758, 5.995, 14.13], [6.203, 1.618, 13.725], [8.387, 9.732, 17.967], [7.842, 3.108, 17.4]]}, "run_times": ["melt and quench of 2 cells with the learned potential PET-MAD, 64 runs (162 atoms): 1,993 to 5,493 s each on 4 vCPUs (AMD EPYC, Intel Xeon).", "r²SCAN relaxation, 126 runs (162 atoms): 98 to 1,571 s each on 16 vCPUs (AMD EPYC, Intel Xeon).", "HSE06 single point, 3 runs (162 atoms): 834 to 1,563 s each on 16 vCPUs (Intel Xeon)."]}